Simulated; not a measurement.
{"formula": "AlP", "space_group": "F-43m", "property": "a dopant's or impurity's charge states, levels and formation energy", "of": {"defect": "interstitial K"}, "series": ["Guests between the atoms in AlP (F-43m)", "K between the atoms in different crystals"], "results": {"r²SCAN": {"method": {"name": "r²SCAN supercell at one k-point, searched from several starting structures in PBEsol, corrected for its size, and set against HSE06's band edges, with the energies of the states that are stable or nearly so from a larger supercell of 128 atoms", "program": "VASP 6.6.1 for the supercells and the alignment of the band edges, and our DFT code for the host's permittivities, gap in HSE06 and competing phases, with our own scripts for the search, the relaxations and the size correction", "known_error": "As it's run here, against 10 measured levels of interstitials (all in Si or Ge), this method was 0.08 eV off on average, or 7% of the gap (18% at worst), where guessing mid-gap is 27% off. Any that it didn't find in the gap (2) count as at its edge. That passed our mark. The tests of the method as it's run here weren't blind: the calculation, and our rules for which values count, were refined after results on those cases had been seen, though nothing was fitted to them. Formation energies were checked only for 8 interstitial 3d metals in Si, and were 0.43 eV (16%) from measured ones on average, and mostly too low.", "formation_energies": "They are VASP's, all raised by 0.03 eV, which is our DFT code's difference from it on single points at a charge of +1, each with its own elements. That is because VASP's PAW files here are lighter."}, "values": {"host_band_gap_in_HSE06_eV": 2.28, "stable_charges": [1, 0], "transition_levels": [{"charges": "+1/0", "rests_on": "a hydrogen-like model with r²SCAN's band mass", "above_valence_band_eV": 2.23, "below_conduction_band_eV": 0.05, "kind": "shallow donor"}], "formation_energy_with_fermi_level_at_valence_band_top_eV": {"+1": 2.69, "0": 4.93}, "formation_energy_with_fermi_level_in_mid_gap_eV": 3.84, "growth_for_these_energies": {"favours_the_defect": "most", "chemical_potentials_from_elements_at_0_K_eV": {"K": -0.47}, "in_equilibrium_with": ["elemental Al", "solid K₃Al₂P₃ (structure by analogy)"]}}, "bader_charges": {"method": "Bader's partition of r²SCAN's density in our DFT code, on VASP's structures and spins, in units of e. They are usually much smaller than formal charges.", "by_the_cell's_charge": {"+1": {"guest": 0.54, "nearest_neighbours": [{"element": "Al", "count": 4, "mean_charge": 2.15, "in_the_perfect_crystal": 2.21}, {"element": "P", "count": 6, "mean_charge": -2.15, "in_the_perfect_crystal": -2.21}]}}}, "second_code": {"method": "Our DFT code repeated the stable states in r²SCAN as single points on VASP's structures and spins, with its own PAW files and its own energies of the elements. It then searched each for a lower electronic state, with the spin free and the atoms held. The structures, the band edges, any change in a larger supercell and any hydrogen-like estimate are taken from the first calculation, so those aren't checked.", "formation_energy_from_the_elements_in_mid_gap": {"VASP_eV": 3.33, "dft_eV": 3.36, "difference_as_percent": 0.8}, "search_by_charge": {"+1": "It found no state more than 0.05 eV lower."}}}, "HSE06": {"method": {"name": "HSE06 supercell at one k-point, with the atoms relaxed from where r²SCAN left them after a search in PBEsol, and corrected for its size, with r²SCAN's changes of energy in a larger supercell of 128 atoms", "program": "Our DFT code, after the semilocal runs in VASP 6.6.1, with our own scripts for the search, the relaxations and the size correction", "known_error": "As it's run here, against 9 measured levels of interstitials (all in Si or Ge), this method was 0.13 eV off on average, or 12% of the gap (28% at worst), where guessing mid-gap is 26% off. Any that it didn't find in the gap (2) count as at its edge. That missed our pass mark, since it lacked over a fifth of the levels. It gave no value for 1 more. The tests of the method as it's run here weren't blind: the calculation, and our rules for which values count, were refined after results on those cases had been seen, though nothing was fitted to them."}, "values": {"host_band_gap_eV": 2.28, "stable_charges": [1, 0], "transition_levels": [{"charges": "+1/0", "rests_on": "a hydrogen-like model with r²SCAN's band mass", "above_valence_band_eV": 2.23, "below_conduction_band_eV": 0.05, "kind": "shallow donor"}]}}, "DD-RSH-CAM": {"method": {"name": "DD-RSH-CAM supercell at one k-point, with the atoms relaxed from where r²SCAN left them after a search in PBEsol, and corrected for its size, with r²SCAN's changes of energy in a larger supercell of 128 atoms", "program": "Our DFT code, after the semilocal runs in VASP 6.6.1, with our own scripts for the search, the relaxations and the size correction", "known_error": "As it's run here, against 9 measured levels of interstitials (all in Si or Ge), this method was 0.23 eV off on average, or 20% of the gap (54% at worst), and mostly too high, where guessing mid-gap is 26% off. Any that it didn't find in the gap (2) count as at its edge. That missed our pass mark, since it lacked over a fifth of the levels. It gave no value for 1 more. The tests of the method as it's run here weren't blind: the calculation, and our rules for which values count, were refined after results on those cases had been seen, though nothing was fitted to them."}, "values": {"host_band_gap_eV": 2.49, "stable_charges": [1, 0], "transition_levels": [{"charges": "+1/0", "rests_on": "a hydrogen-like model with r²SCAN's band mass", "above_valence_band_eV": 2.44, "below_conduction_band_eV": 0.05, "kind": "shallow donor"}]}}}, "agreement": "The functionals r²SCAN, HSE06 and DD-RSH-CAM agree that this defect can turn positive (a donor level), and that it is stable at a charge of +1 and 0. A level counts here however deep it is, and needn't dope the crystal. The one level that can be compared is (+1/0): r²SCAN, HSE06 and DD-RSH-CAM make it shallow by the same hydrogen-like model, and differ by under 1% of the gap. These results aren't independent: the hybrids start from r²SCAN's structures and spins, or from each other's, and try no other charge, and r²SCAN takes HSE06's band edges.", "formation_energy_from_the_elements_in_mid_gap": {"about": "The guest comes from its element at 0 K, and any atom that it replaces returns to its own, so no compound limits their chemical potentials. The Fermi level is in the middle of HSE06's gap, and each method has its own lowest charge there. The elements have r²SCAN's structures and magnetic orders in each method, but for weak moments and moves worth under 0.05 eV, and any change that r²SCAN found in a larger supercell is added in each. Unless it's noted otherwise, the r²SCAN and rev-vdW-DF2 values are VASP's, shifted by our DFT code's difference from it on single points in r²SCAN. The HSE06 value comes from the same code and supercells as its levels, with no dispersion forces. The rev-vdW-DF2 value comes from single points in VASP on r²SCAN's structures and spins, at each charge within 0.5 eV of the lowest in r²SCAN. HSE06's and rev-vdW-DF2's formation energies haven't been checked against measurements.", "r²SCAN": {"program": "VASP, shifted towards our DFT code", "charge": 1, "energy_eV": 3.36}, "HSE06": {"program": "our DFT code", "charge": 1, "energy_eV": 3.46, "by_charge_with_fermi_level_at_valence_band_top_eV": {"+1": 2.32}}, "rev-vdW-DF2": {"program": "VASP, shifted towards our DFT code", "charge": 1, "energy_eV": 3.16}, "agreement": {"on_the_sign": "they agree", "spread_eV": 0.3, "spread_as_percent_of_the_mean_size": 9}}, "explaining_quantities": {"about": "These are for the first supercell, and the charges that came out stable, except those whose energy is only an estimate. Each functional relaxes from the last one's structure, and stops once it's predicted to gain under 8 meV more (16 in r²SCAN, after its first step), so distances may be a few hundredths of an Å off its own minimum, or still the last one's. One k-point can split bonds that should be equal, by as much as 6% for a soft centre in a narrow gap, and so a splitting of that size doesn't show a real distortion. A guest's move off its site may be false too. Orbitals are Kohn–Sham ones at the supercell's one k-point, which misses the band edges, and count from that functional's own valence-band top with no correction for the cell's charge, so they aren't transition levels. The nearest atoms needn't all be bonded.", "host_band_edges_on_r²SCAN's_structure_with_the_mean_potentials_aligned": {"r²SCAN": {"valence_band_top_eV": 0.0, "conduction_band_bottom_eV": 1.93}, "HSE06": {"valence_band_top_eV": -0.3, "conduction_band_bottom_eV": 1.98}}, "host_static_permittivity_in_r²SCAN_principal_values": [9.5, 9.5, 9.5], "r²SCAN": {"moments_and_shares": "within VASP's atomic spheres", "by_charge": {"+1": {"nearest_atoms_Å": {"Al": [2.6, 2.6, 2.6, 2.6], "P": [2.81, 2.81, 2.81, 2.81, 2.82, 2.82]}, "largest_move_of_a_host_atom_Å": 0.24, "the_cell's_moment_μB": 0, "highest_filled_orbital": {"eV": -0.11, "percent_on_the_guest": 1}, "lowest_empty_orbital": {"eV": 2.42, "percent_on_the_guest": 6}}}}, "HSE06": {"moments_and_shares": "Hirshfeld's and Voronoi's, in our DFT code", "by_charge": {"+1": {"nearest_atoms_Å": {"Al": [2.61, 2.61, 2.61, 2.62], "P": [2.8, 2.8, 2.8, 2.8, 2.81, 2.81]}, "largest_move_of_a_host_atom_Å": 0.25, "the_cell's_moment_μB": 0, "highest_filled_orbital": {"eV": -0.16, "percent_on_the_guest": 0}, "lowest_empty_orbital": {"eV": 2.8, "percent_on_the_guest": 1}}}}, "DD-RSH-CAM": {"moments_and_shares": "Hirshfeld's and Voronoi's, in our DFT code", "by_charge": {"+1": {"nearest_atoms_Å": {"Al": [2.61, 2.61, 2.61, 2.62], "P": [2.8, 2.8, 2.8, 2.8, 2.81, 2.81]}, "largest_move_of_a_host_atom_Å": 0.25, "the_cell's_moment_μB": 0, "highest_filled_orbital": {"eV": -0.16, "percent_on_the_guest": 0}, "lowest_empty_orbital": {"eV": 3.01, "percent_on_the_guest": 1}}}}}, "structure": {"host": {"relaxed_in": "r²SCAN", "relaxed_by": "our DFT code", "cell": {"a": 5.478}, "sites": [["Al", "4a", 0, 0, 0], ["P", "4c", 0.25, 0.25, 0.25]], "starting_structure": "a measured one from the Crystallography Open Database"}, "defect_in_r²SCAN": {"supercell_vectors_Å": [[-8.218, 0.0, 8.218], [0.0, 8.218, 8.218], [-8.218, 8.218, 0.0]], "the_16_nearest_atoms_from_the_guest_by_charge_Å": {"+1": [["Al", -1.5, -1.51, 1.5], ["Al", 1.5, -1.51, -1.5], ["Al", 1.51, 1.5, 1.51], ["Al", -1.51, 1.5, -1.5], ["P", 0.0, 2.81, 0.0], ["P", -2.81, -0.01, 0.0], ["P", 0.0, -0.01, -2.81], ["P", 2.81, -0.01, 0.0], ["P", 0.0, -0.01, 2.82], ["P", 0.0, -2.82, 0.0], ["Al", -1.38, 4.12, 1.38], ["Al", 1.39, 4.12, -1.38], ["Al", -4.13, 1.37, 1.38], ["Al", -1.38, 1.37, 4.13], ["Al", 1.38, 1.37, -4.13], ["Al", 4.13, 1.37, -1.38]]}}}, "notes": {"on all the methods": ["Charges from +1 to −1 were calculated, in a supercell of 54 atoms whose images lie 11.6 Å apart. There, at one mean-value k-point, away from Γ, VASP relaxed 58 defect structures with PBEsol, and then, with r²SCAN, the best at each charge that the defect held. A relaxation stops, often at its first step in the second functional, once it is predicted to gain under 4 meV more in the first or 8 meV in the second (16 after its first step), and that gain is counted. One that runs out of steps may have up to 50 meV left. The size correction (after Kumagai and Oba) uses a static permittivity of 9.5. Of the structures in PBEsol, 48 began from random places, at charges of +1 and 0, and nine of these came to no usable end. An earlier best structure at each such charge was also relaxed further in PBEsol, towards a tolerance of 0.2 meV. Where PBEsol left other forms near the best there, the lowest few were relaxed in r²SCAN too. That stage found no clearly lower state that is counted.", "Only its likeliest places and some random ones were calculated, so a lower one may have been missed.", "A guest that takes a host atom's site, and leaves that atom between the others, can count as this defect too, but the search often misses such forms. The values aren't compared with those of the two as separate defects, which may cost less.", "Only the nearest neighbours are listed, so longer bonds may be left out.", "Every value leaves out spin–orbit coupling, which in r²SCAN narrows the host's gap by 0.02 eV (1%).", "The host was relaxed with its symmetry kept. On a coarser k-mesh that both codes took, VASP's gap with the supercell's PAW files differs from our DFT code's in HSE06 by +0.004 eV (+0.2%), and in DD-RSH-CAM by +0.014 eV (+0.6%).", "DD-RSH-CAM's share of exact exchange comes from the electronic permittivity in r²SCAN, and wasn't made self-consistent. Fitted to the screening in the random-phase approximation on r²SCAN's bands, its inverse range is 1.23 Å⁻¹.", "The search can still miss a lower structure. In 91 settled defects of a random sample, twelve further random starting structures at each charge that they held lowered the least energy at some Fermi level by over 0.1 eV in 11, in r²SCAN's first supercell. The median of those falls was 0.4 eV (17% of the gap), and the largest 1.9 eV. Counting unstable charges too, 27 of 424 states fell by over 0.1 eV. This record's search had one more round than was tested there, and how often that still misses a structure wasn't measured.", "To scale any error here, 0.1 eV is 4.4% of this crystal's gap in HSE06. The tests and other runs of ours that the methods' notes cite mostly used earlier builds of the programs."], "on r²SCAN": ["Aligned by the mean electrostatic potential, HSE06's valence-band top lies 0.30 eV below r²SCAN's, and its conduction-band bottom 0.05 eV above r²SCAN's, whose gap is 1.93 eV with the supercell's settings. Unless it is said below, a deep level stays put while those edges move, so its depth changes by that edge's shift.", "With r²SCAN, VASP also relaxed the states that are stable or nearly so in a larger supercell, of 128 atoms whose images lie 15.5 Å apart, and corrected them likewise. That changed their energies by −0.11 eV at +1. The results include those changes, while the structures are the first cell's. Any other charge takes the change of the nearest one that was repeated. Counting from the valence-band top, the first cell alone gave (+1/0) shallow, about 0.05 eV from the conduction-band bottom by a hydrogen-like model. A still larger cell might move the formation energy by up to as much again, either way.", "The level (+1/0) is shallow: no deeper state of its electron was found by a search that began in PBEsol, and a hydrogen-like model with a calculated band mass of 0.33 free-electron masses binds it by roughly 0.05 eV.", "At a charge of +1, it has 4 Al at 2.60 Å and 6 P at 2.81 Å.", "From its element at 0 K, whatever else that would form, it costs 0.47 eV less.", "With the Fermi level at the valence-band top, the formation energy is 8.18 eV at a charge of −1. By these runs that charge is never stable, and in a larger cell the defect may not keep it.", "The chemical potentials rest on energies at 0 K in r²SCAN, by our DFT code, of the elements, the host and any competing phases, each relaxed within its symmetry and searched for lower magnetic states in small cells. Those phases were picked from lists of known and predicted crystals by earlier calculations and learned potentials' estimates, so one may have been missed. Unmeasured cells that seem to be only the host with a little of the guest weren't counted.", "The potentials depend on a compound of which our lists have no measured structure. If it isn't really so stable, the defect would usually cost less."], "on HSE06": ["Our DFT code then relaxed the perfect cell and three of the defect's structures in HSE06, on the same lattice. The perfect cell's atoms hardly moved. The valence-band top is the perfect cell's highest level, moved by HSE06's step from its k-point to the true top, and the gap of 2.3 eV is HSE06's by our DFT code.", "At each structure's end our DFT code searched for a lower electronic state, with the net spin free. The atoms were held in that search, so it can miss a state that is lower only once they have moved. For the states that count it found none more than 0.03 eV lower.", "With r²SCAN, VASP also relaxed the states that are stable or nearly so in a larger supercell, of 128 atoms whose images lie 15.5 Å apart, and corrected them likewise. That changed their energies by −0.11 eV at +1. HSE06 wasn't run in that cell, and its energies at those charges are given the same changes. Any other charge takes the change of the nearest one that was repeated.", "As the Fermi level rises through the gap, the defect's charge goes from +1 to 0. (+1/0) is shallow: no deeper state of its electron was found, and a hydrogen-like model with a calculated band mass of 0.33 free-electron masses binds it by roughly 0.05 eV. No negative state was found to be stable in the gap.", "Counting from the valence-band top, the study from r²SCAN's energies, in the same gap, has (+1/0) shallow, about 0.05 eV from the conduction-band bottom by a hydrogen-like model.", "At a charge of +1, it has 4 Al at 2.61 Å and 6 P at 2.80 Å.", "In HSE06 some of the charge is in a band at a charge of 0 and −1, so those are left out.", "The defect's own relaxation in HSE06 gained 0.01 eV at +1.", "These further numbers aren't settled. A state at a charge of 0 isn't counted, since some of the charge is in a band. If it is counted, then by HSE06's own states, at +1, 0 and −1, (+1/0) lies 0.22 eV inside the conduction band. The energy of so spread an electron depends on the cell. At its one k-point, the perfect crystal's lowest empty level lies 0.61 eV above the conduction-band bottom, and the electron gains up to 0.12 eV by exchange with itself.", "A shallow level's depth isn't the hybrid's own, since the model takes the mass and permittivity that the study in r²SCAN used."], "on DD-RSH-CAM": ["Our DFT code then relaxed the perfect cell and three of the defect's structures in DD-RSH-CAM, on the same lattice. The perfect cell's atoms hardly moved. The valence-band top is the perfect cell's highest level, moved by DD-RSH-CAM's step from its k-point to the true top, and the gap of 2.5 eV is DD-RSH-CAM's by our DFT code. DD-RSH-CAM's share of exact exchange falls from 100% at short range to 14% at long range, which is the inverse of the crystal's electronic permittivity, and is half way between at 0.4 Å.", "At each structure's end our DFT code searched for a lower electronic state, with the net spin free. The atoms were held in that search, so it can miss a state that is lower only once they have moved. For the states that count it found none more than 0.03 eV lower.", "With r²SCAN, VASP also relaxed the states that are stable or nearly so in a larger supercell, of 128 atoms whose images lie 15.5 Å apart, and corrected them likewise. That changed their energies by −0.11 eV at +1. DD-RSH-CAM wasn't run in that cell, and its energies at those charges are given the same changes. Any other charge takes the change of the nearest one that was repeated.", "As the Fermi level rises through the gap, the defect's charge goes from +1 to 0. (+1/0) is shallow: no deeper state of its electron was found, and a hydrogen-like model with a calculated band mass of 0.33 free-electron masses binds it by roughly 0.05 eV. No negative state was found to be stable in the gap.", "Counting from the valence-band top, the study from r²SCAN's energies, in HSE06's gap of 2.3 eV, has (+1/0) shallow, about 0.05 eV from the conduction-band bottom by a hydrogen-like model.", "At a charge of +1, it has 4 Al at 2.61 Å and 6 P at 2.80 Å.", "In DD-RSH-CAM some of the charge is in a band at a charge of 0 and −1, so those are left out.", "The defect's own relaxation in DD-RSH-CAM gained 0.01 eV at +1.", "These further numbers aren't settled. A state at a charge of 0 isn't counted, since some of the charge is in a band. If it is counted, then by DD-RSH-CAM's own states, at +1, 0 and −1, (+1/0) lies 0.09 eV inside the conduction band. The energy of so spread an electron depends on the cell. At its one k-point, the perfect crystal's lowest empty level lies 0.60 eV above the conduction-band bottom, and the electron gains up to 0.24 eV by exchange with itself.", "A shallow level's depth isn't the hybrid's own, since the model takes the mass and permittivity that the study in r²SCAN used."]}, "run_times": ["HSE06 single point, with a search for lower states, in our DFT code (54 atoms): 66 s on 8 vCPUs (AMD EPYC).", "HSE06 relaxation, with a search for lower states, in our DFT code, 4 runs (54 to 55 atoms): 26 to 328 s each on 8 vCPUs (AMD EPYC, Intel Xeon).", "HSE06 band edges of the host in our DFT code (2 atoms): 4 s on 16 vCPUs (AMD EPYC).", "DD-RSH-CAM single point, with a search for lower states, in our DFT code (54 atoms): 87 s on 8 vCPUs (AMD EPYC).", "DD-RSH-CAM relaxation, with a search for lower states, in our DFT code, 4 runs (54 to 55 atoms): 34 to 286 s each on 8 vCPUs (AMD EPYC, Intel Xeon).", "DD-RSH-CAM band edges of the host in our DFT code (2 atoms): 5 s on 16 vCPUs (AMD EPYC).", "HSE06 single point of a reference in our DFT code (1 atoms): 9 s on 8 vCPUs (AMD EPYC).", "r²SCAN single point, with a search for lower states, in our DFT code, 2 runs (54 to 55 atoms): 15 to 31 s each on 8 vCPUs (AMD EPYC, Intel Xeon).", "r²SCAN single point of a reference in our DFT code (1 atoms): 4 s on 8 vCPUs (AMD EPYC)."]}